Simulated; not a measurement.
{"formula": "PtO2", "space_group": "Pnnm", "property": "point defect", "of": {"defect": "interstitial Pt"}, "method": {"name": "HSE06 supercell at one k-point, with the atoms held where r²SCAN left them after a search in PBEsol, and corrected for its size", "program": "VASP 6.6.1, with our DFT code for the band gap and the permittivities, and pydefect 0.10.1 for the correction", "known_error": "This sort of defect wasn't checked systematically, but donors' levels deeper than 0.1 eV were 0.3 eV from measured ones on average, and anion vacancies' 0.5 eV."}, "notes": ["Charges from +4 to +2 were calculated, in a supercell of 78 atoms whose images lie 9.6 Å apart. There, at one mean-value k-point, away from Γ, VASP relaxed eleven defect structures with PBEsol, and then, with r²SCAN, the best at each charge that the defect held. A relaxation stops, often at its first step in the second functional, once it is predicted to gain under 4 meV more in the first or 8 meV in the second, and that gain is counted. One that runs out of steps may have up to 50 meV left. The size correction (after Kumagai and Oba) uses a static permittivity of 14.7 to 15.2 by axis.", "Where Pt has a partly filled d or f shell, its levels are less sure, since its structures and spins are r²SCAN's, and a hybrid too can misplace such a shell.", "Only the nearest neighbours are listed, so longer bonds may be left out.", "The remaining notes are on the crystal's structure and ground state.", "The measured crystal that matches it was made under high pressure, and may be only metastable at normal pressure."], "caution": "Some of these results are doubtful; see the notes after them.", "structure": {"cell": {"a": 4.53, "b": 4.51, "c": 3.147}, "sites": [["Pt", "2a", 0, 0, 0], ["O", "4g", 0.2621, 0.3578, 0]], "relaxed_in": "r²SCAN", "starting_structure": "a measured one from the Crystallography Open Database"}, "values": {"host_band_gap_eV": 2.04, "stable_charges": null, "transition_levels": [{"charges": "+2/+1", "above_valence_band_eV": null, "below_conduction_band_eV": null}, {"charges": "+1/0", "above_valence_band_eV": null, "below_conduction_band_eV": null}]}, "ground_state": {"method": "r²SCAN", "program": "our DFT code", "energy_above_hull_meV_per_atom": 0, "magnetic_order": "none"}, "notes_on_the_results": {"notes": ["VASP then ran HSE06 on two of the defect's structures and on the perfect cell, with the atoms held. Those are the states that were stable in r²SCAN or might become so, and the hybrid hasn't tested any other charge. The valence-band top is the perfect cell's highest level, moved by r²SCAN's step from its k-point to the true top, and the gap of 2.0 eV is HSE06's by our DFT code. These values leave out spin–orbit coupling, which hardly changes the ground state's gap.", "As the Fermi level rises through the gap, the defect's charge seems to go from +2 to +1, then 0. (+2/+1) isn't settled: at a charge of +1, no state was found that holds its electron, but with a calculated band mass of 2.8 free-electron masses that would be bound too tightly for a hydrogen-like model. (+1/0) isn't settled: at a charge of +1, no state was found that holds its electron, but with a calculated band mass of 2.8 free-electron masses that would be bound too tightly for a hydrogen-like model. It isn't known whether the defect can turn negative.", "Counting from the valence-band top, the study from r²SCAN's energies, in the same gap, has (+2/+1) not settled; (+1/0) not settled. Not all of that study's levels are settled.", "At a charge of +2, it has 5 O at 1.93 to 2.35 Å, and one Pt atom has moved 1.2 Å away from it.", "The remaining notes are on the crystal's structure and ground state.", "In our tests on compounds of Rh, Ir, Pd, Pt or Au with oxygen or a halogen, so narrow a gap in r²SCAN was typically 45 to 65% narrower than HSE06's, which may itself be too wide."]}, "run_times": {"this_property": ["Our DFT code, r²SCAN single point (6 atoms, 175 k-points): 6 s on 4 vCPUs (AMD EPYC).", "Our DFT code, HSE06 single point with band energies (6 atoms, 250 k-points, bands at 10 k-points): 53 s on 16 vCPUs (AMD EPYC).", "Our DFT code, r²SCAN single point with band energies (6 atoms, 441 k-points, bands at 4 k-points): 6 s on 4 vCPUs (AMD EPYC).", "Our DFT code, r²SCAN DFPT Γ-point phonons, permittivity and Born charges with their ground state (6 atoms, 350 k-points, further k-points of its own for the field's response): 16 s on 16 vCPUs (AMD EPYC).", "pydefect, finite-size charge corrections, 17 runs: 2 to 3 s each on 4 vCPUs, summing to 44 s.", "Its runs, timed or not, include those on the perfect crystal, and the semilocal search for the defect's structures."]}}